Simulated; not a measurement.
{"formula": "Ca2InOsO6", "space_group": "P2_1/c", "property": "infrared spectrum", "method": {"name": "r²SCAN, from the harmonic vibrations at Γ and the Born charges, with those charges from Berry phases, and with the electronic permittivity in HSE06", "program": "dft", "known_error": "In our tests of r²SCAN on 200 measured infrared and Raman lines of 41 crystals, half of the frequencies were within 1.6% and nine in ten within 7%, soft ones worst, but no intensity was compared with a measurement; none of those tests was on a magnet."}, "notes": ["In our tests HSE06's electronic permittivity was 5% below the measured one in MnO, and 7 to 25% below PBEsol+U's in four oxides.", "By symmetry, the optical modes are 12Ag + 12Bg, seen in Raman spectra alone; and 17Au + 16Bu, seen in infrared spectra alone.", "Only a few kinds of bond are examined in naming a mode's motion, so it may also stretch others.", "The magnetic order has less symmetry than the atoms, and the modes are averaged over its domains, so any splitting that it causes is left out.", "The lines are at their harmonic, transverse frequencies. Stability away from Γ wasn't calculated. Intensities are areas, averaged over directions and for a mole of the formula as it's written. A relative one has the largest as 100, and is null where symmetry forbids the line. Brackets give the direction of the field that is absorbed. Only the main shares of the kinetic energy are given.", "The values leave out spin–orbit coupling.", "The remaining notes are on the crystal's structure and ground state.", "With spin–orbit coupling a gap in r²SCAN is usually too narrow, so it needn't be nearer the real one than the gap without.", "The magnetic orders were compared without spin–orbit coupling, which is strong on Os, and can change which is lowest.", "r²SCAN can choose the wrong magnetic order, or give one to a crystal that really has none."], "caution": "Some of these results are doubtful; see the notes after them.", "structure": {"cell": {"a": 5.476, "b": 5.691, "c": 9.564, "beta": 124.81}, "sites": [["Ca", "4e", 0.2646, 0.0584, 0.7487], ["In", "2a", 0, 0, 0], ["Os", "2d", 0.5, 0, 0.5], ["O", "4e", 0.1559, 0.0402, 0.2623], ["O", "4e", 0.2607, 0.6887, 0.0523], ["O", "4e", 0.376, 0.2128, 0.0588]], "relaxed_in": "r²SCAN", "starting_structure": "a calculated one from the Materials Project"}, "values": {"infrared_active_lines": 33, "strongest_line_cm-1": 562, "its_intensity_km_per_mol": 1526, "total_intensity_km_per_mol": 9931, "highest_polar_longitudinal_frequency_cm-1": 737, "lines": [{"frequency_cm-1": 90, "symmetry": "Au (∥ b)", "relative_intensity": 0, "raman_active": false, "kinetic_energy": "Os 48%, O 21%, In 18%"}, {"frequency_cm-1": 103, "symmetry": "Bu (⊥ b)", "relative_intensity": 4, "raman_active": false, "kinetic_energy": "Os 51%, In 27%, O 21%"}, {"frequency_cm-1": 122, "symmetry": "Au (∥ b)", "relative_intensity": 0, "raman_active": false, "kinetic_energy": "In 45%, Os 38%"}, {"frequency_cm-1": 137, "symmetry": "Au (∥ b)", "relative_intensity": 2, "raman_active": false, "kinetic_energy": "In 45%, Ca 26%, Os 22%"}, {"frequency_cm-1": 141, "symmetry": "Bu (⊥ b)", "relative_intensity": 3, "raman_active": false, "kinetic_energy": "In 45%, Ca 33%"}, {"frequency_cm-1": 157, "symmetry": "Ag", "relative_intensity": null, "raman_active": true, "kinetic_energy": "Ca 55%, O 45%"}, {"frequency_cm-1": 158, "symmetry": "Bg", "relative_intensity": null, "raman_active": true, "kinetic_energy": "O 67%, Ca 33%"}, {"frequency_cm-1": 159, "symmetry": "Ag", "relative_intensity": null, "raman_active": true, "kinetic_energy": "O 60%, Ca 40%"}, {"frequency_cm-1": 163, "symmetry": "Au (∥ b)", "relative_intensity": 0, "raman_active": false, "kinetic_energy": "Ca 77%"}, {"frequency_cm-1": 163, "symmetry": "Bu (⊥ b)", "relative_intensity": 17, "raman_active": false, "kinetic_energy": "Ca 55%, Os 17%, O 16%"}, {"frequency_cm-1": 183, "symmetry": "Bg", "relative_intensity": null, "raman_active": true, "kinetic_energy": "Ca 72%, O 28%"}, {"frequency_cm-1": 185, "symmetry": "Au (∥ b)", "relative_intensity": 7, "raman_active": false, "kinetic_energy": "In 49%, Os 29%, O 20%"}, {"frequency_cm-1": 187, "symmetry": "Ag", "relative_intensity": null, "raman_active": true, "kinetic_energy": "Ca 89%"}, {"frequency_cm-1": 192, "symmetry": "Bu (⊥ b)", "relative_intensity": 10, "raman_active": false, "kinetic_energy": "Ca 41%, Os 24%, In 23%"}, {"frequency_cm-1": 204, "symmetry": "Bu (⊥ b)", "relative_intensity": 22, "raman_active": false, "kinetic_energy": "In 57%, Ca 21%"}, {"frequency_cm-1": 208, "symmetry": "Au (∥ b)", "relative_intensity": 0, "raman_active": false, "kinetic_energy": "Ca 60%, In 25%"}, {"frequency_cm-1": 212, "symmetry": "Bu (⊥ b)", "relative_intensity": 30, "raman_active": false, "kinetic_energy": "In 48%, Ca 22%, O 20%"}, {"frequency_cm-1": 220, "symmetry": "Au (∥ b)", "relative_intensity": 9, "raman_active": false, "kinetic_energy": "In 48%, Os 30%"}, {"frequency_cm-1": 224, "symmetry": "Bg", "relative_intensity": null, "raman_active": true, "kinetic_energy": "O 57%, Ca 43%"}, {"frequency_cm-1": 227, "symmetry": "Bg", "relative_intensity": null, "raman_active": true, "kinetic_energy": "Ca 58%, O 42%"}, {"frequency_cm-1": 232, "symmetry": "Au (∥ b)", "relative_intensity": 9, "raman_active": false, "kinetic_energy": "O 74%, Ca 17%"}, {"frequency_cm-1": 258, "symmetry": "Bg", "relative_intensity": null, "raman_active": true, "kinetic_energy": "Ca 59%, O 41%"}, {"frequency_cm-1": 258, "symmetry": "Bu (⊥ b)", "relative_intensity": 6, "raman_active": false, "kinetic_energy": "O 36%, Ca 32%, Os 19%"}, {"frequency_cm-1": 258, "symmetry": "Ag", "relative_intensity": null, "raman_active": true, "kinetic_energy": "Ca 65%, O 35%"}, {"frequency_cm-1": 265, "symmetry": "Ag", "relative_intensity": null, "raman_active": true, "kinetic_energy": "O 66%, Ca 34%"}, {"frequency_cm-1": 277, "symmetry": "Bu (⊥ b)", "relative_intensity": 9, "raman_active": false, "kinetic_energy": "O 70%, Os 20%"}, {"frequency_cm-1": 279, "symmetry": "Au (∥ b)", "relative_intensity": 0, "raman_active": false, "kinetic_energy": "O 52%, Ca 30%"}, {"frequency_cm-1": 296, "symmetry": "Au (∥ b)", "relative_intensity": 7, "raman_active": false, "kinetic_energy": "O 55%, Ca 27%"}, {"frequency_cm-1": 303, "symmetry": "Ag", "relative_intensity": null, "raman_active": true, "kinetic_energy": "O 93%"}, {"frequency_cm-1": 303, "symmetry": "Bu (⊥ b)", "relative_intensity": 2, "raman_active": false, "kinetic_energy": "Ca 39%, O 34%, Os 19%"}, {"frequency_cm-1": 319, "symmetry": "Bg", "relative_intensity": null, "raman_active": true, "kinetic_energy": "O 81%, Ca 19%"}, {"frequency_cm-1": 332, "symmetry": "Au (∥ b)", "relative_intensity": 64, "raman_active": false, "kinetic_energy": "O 71%, Os 19%"}, {"frequency_cm-1": 358, "symmetry": "Bu (⊥ b)", "relative_intensity": 16, "raman_active": false, "kinetic_energy": "O 78%"}, {"frequency_cm-1": 366, "symmetry": "Ag", "relative_intensity": null, "raman_active": true, "kinetic_energy": "O 91%"}, {"frequency_cm-1": 370, "symmetry": "Au (∥ b)", "relative_intensity": 0, "raman_active": false, "kinetic_energy": "O 86%"}, {"frequency_cm-1": 379, "symmetry": "Bg", "relative_intensity": null, "raman_active": true, "kinetic_energy": "O 92%"}, {"frequency_cm-1": 386, "symmetry": "Bu (⊥ b)", "relative_intensity": 56, "raman_active": false, "kinetic_energy": "O 83%"}, {"frequency_cm-1": 401, "symmetry": "Bu (⊥ b)", "relative_intensity": 75, "raman_active": false, "kinetic_energy": "O 83%"}, {"frequency_cm-1": 417, "symmetry": "Ag", "relative_intensity": null, "raman_active": true, "kinetic_energy": "O 100%"}, {"frequency_cm-1": 420, "symmetry": "Au (∥ b)", "relative_intensity": 5, "raman_active": false, "kinetic_energy": "O 89%"}, {"frequency_cm-1": 423, "symmetry": "Bg", "relative_intensity": null, "raman_active": true, "kinetic_energy": "O 96%"}, {"frequency_cm-1": 424, "symmetry": "Bu (⊥ b)", "relative_intensity": 2, "raman_active": false, "kinetic_energy": "O 97%"}, {"frequency_cm-1": 427, "symmetry": "Ag", "relative_intensity": null, "raman_active": true, "kinetic_energy": "O 99%"}, {"frequency_cm-1": 451, "symmetry": "Bg", "relative_intensity": null, "raman_active": true, "kinetic_energy": "O 99%"}, {"frequency_cm-1": 454, "symmetry": "Au (∥ b)", "relative_intensity": 12, "raman_active": false, "kinetic_energy": "O 90%"}, {"frequency_cm-1": 556, "symmetry": "Bu (⊥ b)", "relative_intensity": 18, "raman_active": false, "kinetic_energy": "O 95%", "motion": "stretches Os–O"}, {"frequency_cm-1": 562, "symmetry": "Au (∥ b)", "relative_intensity": 100, "raman_active": false, "kinetic_energy": "O 95%", "motion": "stretches Os–O"}, {"frequency_cm-1": 571, "symmetry": "Ag", "relative_intensity": null, "raman_active": true, "kinetic_energy": "O 100%", "motion": "stretches Os–O"}, {"frequency_cm-1": 576, "symmetry": "Bu (⊥ b)", "relative_intensity": 82, "raman_active": false, "kinetic_energy": "O 95%", "motion": "stretches Os–O"}, {"frequency_cm-1": 579, "symmetry": "Bg", "relative_intensity": null, "raman_active": true, "kinetic_energy": "O 100%", "motion": "stretches Os–O"}, {"frequency_cm-1": 584, "symmetry": "Ag", "relative_intensity": null, "raman_active": true, "kinetic_energy": "O 100%", "motion": "stretches Os–O"}, {"frequency_cm-1": 584, "symmetry": "Au (∥ b)", "relative_intensity": 7, "raman_active": false, "kinetic_energy": "O 93%", "motion": "stretches Os–O"}, {"frequency_cm-1": 590, "symmetry": "Au (∥ b)", "relative_intensity": 1, "raman_active": false, "kinetic_energy": "O 94%", "motion": "stretches Os–O"}, {"frequency_cm-1": 591, "symmetry": "Bu (⊥ b)", "relative_intensity": 74, "raman_active": false, "kinetic_energy": "O 95%", "motion": "stretches Os–O"}, {"frequency_cm-1": 694, "symmetry": "Bg", "relative_intensity": null, "raman_active": true, "kinetic_energy": "O 98%", "motion": "stretches Os–O"}, {"frequency_cm-1": 737, "symmetry": "Bg", "relative_intensity": null, "raman_active": true, "kinetic_energy": "O 100%", "motion": "stretches Os–O"}, {"frequency_cm-1": 754, "symmetry": "Ag", "relative_intensity": null, "raman_active": true, "kinetic_energy": "O 100%", "motion": "stretches Os–O"}]}, "ground_state": {"method": "r²SCAN", "program": "dft", "energy_above_hull_meV_per_atom": 0, "magnetic_order": "antiferromagnetic"}, "notes_on_the_results": {"notes": ["The second strongest line, at 576 cm⁻¹, is 82% as strong as the strongest, so a small error could make them change places.", "The Born charges, as means over directions and each element's atoms, are 2.45 for Ca, 4.18 for In, 5.66 for Os and −2.46 for O. A line's dipole needn't follow from the mean Born charges, since their principal values run from −4.21 to −1.49 for O.", "The remaining notes are on the crystal's structure and ground state.", "The ground state's band edges weren't searched for again with spin–orbit coupling, so its gap with that may be too wide.", "Without a U, the gap in r²SCAN of a compound with moments on an open d shell can be several times too narrow."]}, "run_times": {"this_property": ["r²SCAN finite-difference Γ-point phonons with their ground state (40 atoms, 48 k-points, spin-polarised): 36 min on 16 vCPUs (AMD EPYC).", "r²SCAN single point with Berry-phase polarisation, 61 runs (40 atoms, 5×5×5 k-mesh, spin-polarised): 44 s to 3.0 min each on 16 vCPUs (AMD EPYC), summing to 2.1 h.", "HSE06 single point (40 atoms, 16 k-points, spin-polarised): 71 s on 16 vCPUs (AMD EPYC).", "HSE06 DFPT permittivity and Born charges with their ground state (40 atoms, 16 k-points, further k-points of its own for the field's response, spin-polarised): 18 min on 32 vCPUs (AMD EPYC).", "Together these used 54 vCPU-hours."]}}